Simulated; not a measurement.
{"formula": "LiAgGaBr5", "space_group": "C2/c", "property": "electric field gradients and quadrupole couplings", "method": {"name": "r²SCAN+rVV10", "program": "dft", "known_error": "In our tests on 74 crystals, 83 quadrupole couplings of various elements lay typically 10% from the measured ones, and within 25% four times in five, though small ones can be far off."}, "notes": ["The gradients are for atoms at rest. Vzz is the tensor's principal value of largest size. A coupling is the size of eQVzz/h, for the isotope's tabulated quadrupole moment Q (Stone, IAEA, INDC(NDS)-0833, 2021). A site's number counts its element's sites in the structure's order.", "The remaining notes are on the crystal's structure and ground state.", "r²SCAN+rVV10 puts Cu's and Ag's filled d levels too high, so such a compound's gap is typically 1 to 2 eV too narrow, and can close."], "caution": "Some of these results are doubtful; see the notes after them.", "values": {"sites": {"Li": {"Vzz_1e21_V_per_m2": -0.16, "asymmetry": 0.67, "isotope": "7Li", "quadrupole_coupling_size_MHz": 0.155, "highest_NQR_line_MHz": 0.083}, "Ag": {"Vzz_1e21_V_per_m2": -10.6, "asymmetry": 0.81}, "Ga": {"Vzz_1e21_V_per_m2": 1.5, "asymmetry": 0.74, "isotope": "69Ga", "quadrupole_coupling_size_MHz": 6.21, "highest_NQR_line_MHz": 3.38}, "Br1": {"Vzz_1e21_V_per_m2": 17.3, "asymmetry": 0.91, "Vzz_axis": "along b (towards a neighbouring Ag)", "isotope": "79Br", "quadrupole_coupling_size_MHz": 129, "highest_NQR_line_MHz": 72.8}, "Br2": {"Vzz_1e21_V_per_m2": 38.2, "asymmetry": 0.16, "Vzz_axis": "towards a neighbouring Ga", "isotope": "79Br", "quadrupole_coupling_size_MHz": 285, "highest_NQR_line_MHz": 143}, "Br3": {"Vzz_1e21_V_per_m2": 31.1, "asymmetry": 0.52, "Vzz_axis": "towards a neighbouring Ga", "isotope": "79Br", "quadrupole_coupling_size_MHz": 232, "highest_NQR_line_MHz": 121}}}, "structure": {"cell": {"a": 9.756, "b": 10.775, "c": 9.384, "beta": 114.18}, "sites": [["Li", "4a", 0, 0, 0], ["Ag", "4e", 0, 0.3347, 0.25], ["Ga", "4e", 0, 0.6638, 0.25], ["Br", "4e", 0, 0.0952, 0.25], ["Br", "8f", 0.1346, 0.2163, 0.6463], ["Br", "8f", 0.1655, 0.4689, 0.9435]], "relaxed_in": "r²SCAN+rVV10", "starting_structure": "a calculated one from the Alexandria database"}, "ground_state": {"method": "r²SCAN+rVV10", "program": "dft", "energy_above_hull_meV_per_atom": 59, "magnetic_order": "none"}, "notes_on_the_results": {"notes": ["By Löwdin's projections, Br1's p orbital along the axis of Vzz holds 1.79 electrons, and the two across it 1.93 each on average; Br2's p orbital along the axis of Vzz holds 1.56 electrons, and the two across it 1.91 each on average; Br3's p orbital along the axis of Vzz holds 1.57 electrons, and the two across it 1.88 each on average. These counts move charge from anions to cations, so they compare only between sites with like neighbours, and to about 0.03 electron. In our tests such counts followed large changes of a gradient, but not always those of about 10%.", "Where the asymmetry is near 1, Vzz's sign and axis say little."]}, "run_times": {"this_property": ["r²SCAN+rVV10 single point with electric field gradients (16 atoms, 100 k-points): 17 s on 16 vCPUs (Intel Xeon).", "r²SCAN+rVV10 single point (16 atoms, 100 k-points): 21 s on 16 vCPUs (Intel Xeon).", "Together these used 10 vCPU-minutes."]}}